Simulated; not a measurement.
{"formula": "SrNiP2", "space_group": "Cmcm", "property": "Bader charges", "method": {"name": "r²SCAN, with Bader's analysis of the density", "program": "our DFT code", "known_error": "In our tests on over 100 crystals, our DFT code's and VASP's mean charges of an element differed by 0.01 e in the median, and by about 0.3 e at most, in perchlorates, where our DFT code's match a calculation with all the electrons."}, "notes": ["Sites are numbered by element in the order of the structure's list, and are given only where an element's atoms differ by 0.05 e or more.", "A Bader charge is not an oxidation state: in a salt it's usually smaller, and in an alloy it also counts how the atoms share the space.", "Our own script averages the atoms' charges, and gives any maximum of the density on a bond between two like atoms of a non-metal or metalloid to those atoms.", "Electrons between the atoms, as in an electride, count as an atom's unless the density has a maximum there."], "values": {"mean_charges_e": {"Sr": 1.39, "Ni": 0.02, "P": -0.71}, "charges_of_unlike_sites_e": {"P1": -0.82, "P2": -0.6}, "mean_basin_volumes_Å3": {"Sr": 16.8, "Ni": 12.5, "P": 20.4}}, "structure": {"cell": {"a": 4.302, "b": 15.73, "c": 4.144}, "sites": [["Sr", "4c", 0, 0.1047, 0.25], ["Ni", "4c", 0, 0.3127, 0.25], ["P", "4c", 0, 0.4605, 0.25], ["P", "4c", 0, 0.7503, 0.25]], "relaxed_in": "r²SCAN", "starting_structure": "a calculated one from the Alexandria database"}, "ground_state": {"method": "r²SCAN", "program": "our DFT code", "energy_above_hull_meV_per_atom": 55, "magnetic_order": "none"}, "run_times": {"this_property": ["Our DFT code, r²SCAN single point with Bader charges (8 atoms, 672 k-points): 27 s on 4 vCPUs (AMD EPYC)."]}}